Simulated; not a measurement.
{"formula": "Cu2MnSiS4", "space_group": "Pmn2_1", "property": "refractive index and optical absorption", "method": {"name": "r²SCAN by independent particles, moved to HSE06's gap, without excitons, local fields, phonons or spin–orbit coupling", "program": "dft", "known_error": "We have no test on magnets, and in our tests on 54 other crystals with direct gaps over 1.2 eV, it missed the refractive index measured below the gap by 3% on average."}, "notes": ["In a magnet one shift for all transitions is crude, and those within an ion's own shell, which colour many such crystals, are missing.", "The onsets share the error of HSE06's gap. In our tests on 44 magnetic insulators of 3d metals, HSE06 missed the measured gap, mostly an edge of absorption, by 0.7 eV on average, and was usually too wide.", "The remaining notes are on the crystal's structure and ground state.", "r²SCAN can choose the wrong magnetic order, or give one to a crystal that really has none."], "caution": "Some of these results are doubtful; see the notes after them.", "values": {"refractive_index_at_long_wavelengths": 2.47, "electronic_permittivity": 6.11, "refractive_index_at_589_nm": 2.61, "refractive_index_at_589_nm_by_polarisation": {"along a": 2.56, "along b": 2.62, "along c": 2.65}, "birefringence_at_long_wavelengths": 0.066, "birefringence_at_589_nm": 0.085, "abbe_number": 13, "onset_of_direct_absorption_at_1_per_μm_eV": 3.18, "onset_above_band_gap_eV": 0.3, "onset_of_direct_absorption_at_10_per_μm_eV": 3.57, "direct_absorption_at_589_nm_per_μm": 0, "efficiency_of_an_ideal_solar_cell_0.5_μm_thick_by_direct_absorption_percent": 3.4}, "structure": {"cell": {"a": 7.491, "b": 6.379, "c": 6.159}, "sites": [["Cu", "4b", 0.2485, 0.1764, 0], ["Mn", "2a", 0, 0.3439, 0.4912], ["Si", "2a", 0, 0.6761, 0.9909], ["S", "2a", 0, 0.3569, 0.8838], ["S", "2a", 0, 0.6904, 0.3389], ["S", "4b", 0.2311, 0.8364, 0.8696]], "relaxed_in": "r²SCAN", "starting_structure": "a calculated one from the Materials Project"}, "ground_state": {"method": "r²SCAN", "program": "dft", "energy_above_hull_meV_per_atom": 0, "magnetic_order": "antiferromagnetic"}, "notes_on_the_results": {"notes": ["Every transition is moved up by 1.22 eV, which makes the least direct gap 2.90 eV, as in HSE06. The band gap in HSE06 is 2.88 eV, and without phonons nothing is absorbed between the two.", "The transition across r²SCAN's least direct gap is weak: its Kane energy 2|p|²/m is 0.04 eV, as a mean over polarisations (0.11 along a, 0.00 along b and 0.00 along c). The first transition at that point whose mean Kane energy is 1 eV or more lies 0.90 eV higher.", "Some polarisation reaches 1 per μm at 3.09 eV, and at 3.23 eV all of them do, a spread of 0.14 eV. By axis, it is first reached at 3.17 eV along a, 3.23 eV along b and 3.09 eV along c.", "Up to 10 eV, the mean ε₂, smoothed, has peaks of 5.4 at 4.1 eV, 7.2 at 5.8 eV, 7.1 at 7.2 eV and 8.0 at 8.6 eV.", "Sunlight (AM1.5G) offers 2.6 mA/cm² above the band gap of 2.88 eV, of which a film 500 nm thick on a mirror, with no reflection at its front, absorbs 1.4. With only the radiative loss of a perfect absorber with that gap, a film's efficiency would be 3.4%.", "The order of its spins splits polarisations that the given structure makes alike, so the spread of the onsets is unsure, and the birefringence may owe something to that order.", "The remaining notes are on the crystal's structure and ground state.", "Without a U, the gap in r²SCAN of a compound with moments on an open d shell can be several times too narrow."]}, "run_times": {"this_property": ["HSE06 single point (32 atoms, 16 k-points, spin-polarised): 5.0 min on 32 vCPUs (AMD EPYC).", "r²SCAN single point with independent-particle optics, 2 runs (32 atoms, 80 k-points, spin-polarised): 2.4 min (1 k-point for the optics, 70 empty bands) and 36 min (136 empty bands) on 16 vCPUs (AMD EPYC).", "Together these used 13 vCPU-hours."]}}